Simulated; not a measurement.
{"formula": "SrNbVO6", "space_group": "P3", "property": "spin–orbit splittings at the band edges", "method": {"name": "r²SCAN with spin–orbit coupling", "program": "dft", "known_error": "In our tests on 11 semiconductors with no atom heavier than tellurium, r²SCAN's split-off energies were typically 5% under the measured ones (in Carrier and Wei, arXiv:cond-mat/0403409), while its gaps are usually too narrow, and its spin splittings have had only one test against measurement (Sakano et al., arXiv:1205.3005)."}, "notes": ["The bands, and so the gap, were made self-consistent with spin–orbit coupling, with no atom moved.", "Coordinates of k are in the reciprocal axes of the conventional cell.", "The remaining notes are on the crystal's structure and ground state.", "In our tests on thirteen oxides of pentavalent V, the gap in r²SCAN was from 13% narrower than the measured one to 30% wider, and more often wider."], "values": {"r²SCAN_gap_without_the_coupling_eV": 3.23, "r²SCAN_gap_with_the_coupling_eV": 3.23, "valence_top_at": "near k = (0.5, −0.49, 0.49)", "conduction_bottom_at": "M", "valence_spin_splitting_meV": 0, "valence_spin_splitting_coefficient_α_eV_Å": "under 0.05", "conduction_spin_splitting_meV": 0, "conduction_spin_splitting_coefficient_α_eV_Å": "under 0.05"}, "structure": {"cell": {"a": 5.161, "c": 5.337}, "sites": [["Sr", "1a", 0, 0, 0], ["Nb", "1b", "1/3", "2/3", 0.4476], ["V", "1c", "2/3", "1/3", 0.5534], ["O", "3d", 0.3841, 0.0158, 0.2974], ["O", "3d", 0.3946, 0.3824, 0.704]], "relaxed_in": "r²SCAN", "starting_structure": "a calculated one from the Alexandria database"}, "ground_state": {"method": "r²SCAN", "program": "dft", "energy_above_hull_meV_per_atom": 47, "magnetic_order": "none"}, "notes_on_the_results": {"notes": ["Without the coupling, the conduction edge at M has three levels within 226 meV. With it, the second pair of levels there lies 128 meV higher than the first, and the third 229 meV higher. The closest fit to one threefold level has a split-off energy of 35 meV. That doesn't count as a value, since unrelated levels can fit so small an energy by chance.", "Without the coupling, the valence edge isn't a threefold level that lies clear of the other bands, so it gets no split-off energy.", "Spins at the valence edge: the band's two branches lie within 1 meV of each other. Near L they have no splitting that is linear in k, or one with a coefficient under 0.05 eV Å. The fit gives about 0.031, which is too small to be resolved here.", "Spins at the conduction edge: the band's two branches lie within 1 meV of each other. Near M they have no splitting that is linear in k, or one with a coefficient under 0.05 eV Å. The fit gives about 0.023, which is too small to be resolved here."]}, "run_times": {"this_property": ["r²SCAN+SOC single point with band energies (9 atoms, 81 k-points, with a search for the band edges over many further k-points): 13 s on 16 vCPUs (AMD EPYC)."]}}